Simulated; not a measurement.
{"film": "amorphous In–Ga–Zn oxide (In:Ga:Zn = 1:4:1)", "defect": "one H in an oxygen vacancy", "method": "Plane-wave PAW DFT in VASP 6.6.1, with the potentials In_d, Ga_d_GW, Zn, O and H, at 450 eV, in a periodic amorphous cell of about 72 metal atoms, made self-consistent at the one k-point (¼, ¼, ¼). Each run begins with a rough one in PBEsol, which in a charged cell gives a BRMIX warning, as it starts from neutral atoms. Every run is a single point at a structure that r²SCAN relaxed in our DFT code, in a cell that a learned potential had quenched. A defect's structure is a minimum from a search about one site. It needn't be the lowest there, nor its charge the stable one. The cell has one defect for about 100 O, and a uniform background cancels any charge. Its O are matched to the perfect film's by the least movement, which also names any vacant site, and a distance from the defect is from the nearest of that site and its H. r²SCAN and LAK are meta-GGAs, and HSE06 is a screened hybrid. A hyperfine coupling, as ESR or ENDOR sees it, is between the cell's one unpaired electron and a nucleus, with the atoms at rest, scalar relativity and no spin–orbit coupling. It has an isotropic (Fermi contact) part and a dipolar one, and its principal values include both. The core's polarisation is included for O, and left out for the metals. The nuclear g-factors are 5.586 for ¹H, −0.758 for ¹⁷O, 1.231 for ¹¹⁵In, 1.344 for ⁶⁹Ga and 0.350 for ⁶⁷Zn, from PySCF's table. An atom's spin is that within its own sphere, so the atoms' spins add up to less than one, and H's small sphere holds only about 37% of a neutral H atom's. The spread is the share of the atoms over which the spin lies, by the participation ratio of their spins' sizes. The pattern's standard deviation is that in field of all the ESR lines together, resolved splittings included, from the couplings of all the cell's In, Ga and H, taken as those isotopes, over all directions, at a g of 2 and in a much greater field. It isn't one line's width, and where one nucleus gives most of it, ESR may see separate lines. In, Ga and Zn count as bonded to O within 2.65, 2.35 and 2.5 Å, and to H within 2.45, 2.2 and 2.25, and H to O within 1.3.", "film's_making": "The film is modelled by 8 cubic, periodic and stoichiometric cells of 174 atoms, with no surface and no hydrogen of their own. A learned potential cooled each from a melt, at 10 K/ps from 1,900 to 700 K, at no pressure. r²SCAN relaxed the cells to zero pressure, though a cube keeps a shear stress of about 1 GPa, and aged them: it put a vacancy (neutral, and +2) or a proton at each O, or a hydride beside each metal atom, relaxed, undid that and relaxed again, and kept any form that was over 0.04 eV lower with no O–O or metal–metal bond. A wider search can still find lower ones. A sputtered or ALD film isn't made so, and its structure may differ.", "known_errors": "Such a form is almost never the stable one, and many sites have none. Of about 2,100, 99% lay over the mean of the two neighbouring charges in HSE06, and a neutral H atom by 1.7 to 3.2 eV. In eight small radicals in r²SCAN, each element's largest principal values were on average within 3% of those of PySCF with all electrons. In another, whose spin lies in a p orbital of O, r²SCAN's isotropic part there was 50% too large, and HSE06's 4%. At a Zn with spin in its d shell, the core's term that is left out can exceed the isotropic coupling. In six defects' cells in r²SCAN, four k-points moved the largest isotropic coupling by at most 3%, though in three the gap closed, so a larger cell, which wasn't tried, might not hold the electron so. LAK's and HSE06's values are at r²SCAN's structure, and would differ at their own. No second code has repeated a film.", "lab_check": "Against the largest principal values at ten nuclei, of interstitial Zn in ZnSe, H in CaF₂, muonium in MgO and the radicals ZnH, GaO and InO, HSE06's median miss was 5%, with eight within 30%, which passes our bars of 15% and three quarters. r²SCAN's was 5%, and LAK's 6%. But the only Ga and In among them, in GaO and InO, were 46 and 68% too small in HSE06, 30 and 44% in r²SCAN, and 10 and 12% in LAK. We found no measured coupling of a vacancy, or in a film.", "series": "Hyperfine couplings: single H atoms in oxygen vacancies in amorphous In–Ga–Zn oxide (In:Ga:Zn = 1:4:1)", "cell": {"name": "cell 6, site 131", "atoms_with_no_defect": "In12 Ga48 Zn12 O102", "side_Å": 13.08, "film's_density_g/cm³": 5.53}, "charge": "0", "hydrogen_is": "H on metal", "metals_about_the_vacant_site_in_the_perfect_film": "Ga3", "atoms_within_4_Å_of_the_defect_or_described_below,_by_their_numbers_in_this_cell,_xyz_in_Å": "the vacant site: 0.29 0.25 -0.01; H 173: 0.00 0.00 0.00; Ga 44: -1.42 0.34 -0.57; Ga 52: 1.99 -0.42 -1.04; O 80: 2.18 -0.58 0.79; Ga 53: 0.87 -0.40 2.07; O 84: 0.60 1.46 2.33; O 132: 1.78 1.13 -2.06; O 92: 1.09 -1.98 -1.47; O 143: -1.19 1.45 -2.01; O 102: -0.80 -1.11 2.41; O 154: -2.38 1.23 0.75; Zn 65: 0.41 2.52 -1.66; O 119: -2.47 -1.14 -0.87; O 124: 0.16 3.34 0.12; Ga 51: 1.52 2.79 1.32; In 6: -1.39 2.07 2.33; O 167: -0.78 -1.56 -3.16; Zn 63: -1.75 -2.67 -1.82; Zn 67: -1.05 0.44 -3.58; Ga 41: 1.08 -3.61 -0.61; O 113: 3.78 -0.96 -1.28; Ga 23: -2.21 -2.34 2.34; Ga 20: 0.50 5.12 3.74; Ga 28: -1.14 4.65 0.38", "about_this_form": ["The perfect film here is a lower form of the cell, to which the search for this defect led."], "electrons": "one more than O²⁻, OH⁻, H⁻ and H₂ need", "spin's_spread": {"r²SCAN": 0.019, "LAK": 0.02, "HSE06": 0.017}, "atom_with_the_most_spin_in_its_sphere": {"r²SCAN": "Ga 51", "LAK": "Ga 51", "HSE06": "Ga 51"}, "nuclei,_which_are_any_H_and_the_atoms_with_the_most_spin_or_contact_density": [{"nucleus": "¹H of atom 173", "neighbours_(and_how_many_O_each_metal_has)": "Ga at 1.57 Å (3 O); nearest O at 2.39 and 2.70 Å", "spin_in_s,_p_and_d": {"r²SCAN": "0.002 0.000 0.000", "LAK": "0.001 0.000 0.000", "HSE06": "0.001 0.000 0.000"}, "isotropic_coupling_MHz": {"r²SCAN": 5.9, "LAK": 5.0, "HSE06": 4.7}, "principal_values_MHz": {"r²SCAN": [4.5, 4.6, 8.7], "LAK": [3.6, 3.7, 7.8], "HSE06": [3.2, 3.3, 7.6]}}, {"nucleus": "⁶⁹Ga of atom 51", "neighbours": "O at 1.87, 1.89 and 1.91 Å; nearest metal Zn at 3.00 Å", "from_the_defect_Å": 3.12, "in_the_perfect_film": "O at 1.84, 1.86, 1.87 and 1.88 Å; nearest metal In at 3.07 Å", "moved_from_there_Å": 0.26, "spin_in_s,_p_and_d": {"r²SCAN": "0.217 0.137 -0.004", "LAK": "0.222 0.133 -0.007", "HSE06": "0.225 0.136 -0.001"}, "isotropic_coupling_MHz": {"r²SCAN": 4287, "LAK": 4472, "HSE06": 4409}, "principal_values_MHz": {"r²SCAN": [4207, 4208, 4447], "LAK": [4387, 4389, 4641], "HSE06": [4326, 4327, 4572]}}, {"nucleus": "¹⁷O of atom 124", "neighbours_(and_how_many_O_each_metal_has)": "Ga at 1.86 Å (4 O), Ga at 1.89 Å (3 O), Zn at 1.98 Å (4 O)", "from_the_defect_Å": 3.09, "in_the_perfect_film": "Ga at 1.87 Å (4 O), Ga at 1.87 Å (4 O), Zn at 1.99 Å (4 O)", "moved_from_there_Å": 0.07, "spin_in_s,_p_and_d": {"r²SCAN": "0.010 0.045 0.000", "LAK": "0.010 0.051 0.000", "HSE06": "0.011 0.043 0.000"}, "isotropic_coupling_MHz": {"r²SCAN": -97, "LAK": -97, "HSE06": -99}, "principal_values_MHz": {"r²SCAN": [-87, -88, -115], "LAK": [-88, -88, -116], "HSE06": [-89, -90, -117]}}, {"nucleus": "¹⁷O of atom 84", "neighbours_(and_how_many_O_each_metal_has)": "Ga at 1.90 Å (4 O), Ga at 1.91 Å (3 O), In at 2.08 Å (4 O)", "from_the_defect_Å": 2.65, "in_the_perfect_film": "Ga at 1.88 Å (4 O), Ga at 2.08 Å (5 O), In at 2.09 Å (4 O), In at 2.44 Å (6 O)", "moved_from_there_Å": 0.24, "spin_in_s,_p_and_d": {"r²SCAN": "0.007 0.039 0.000", "LAK": "0.007 0.042 0.000", "HSE06": "0.007 0.039 0.000"}, "isotropic_coupling_MHz": {"r²SCAN": -62.4, "LAK": -62.6, "HSE06": -64.9}, "principal_values_MHz": {"r²SCAN": [-54.0, -54.2, -78.9], "LAK": [-54.4, -54.6, -79.0], "HSE06": [-56.3, -56.5, -81.7]}}, {"nucleus": "⁶⁹Ga of atom 20", "neighbours": "O at 1.81, 1.82, 1.89 and 1.90 Å; nearest metal In at 2.85 Å", "from_the_defect_Å": 6.15, "in_the_perfect_film": "O at 1.82, 1.83, 1.87 and 1.89 Å; nearest metal In at 2.88 Å", "moved_from_there_Å": 0.25, "spin_in_s,_p_and_d": {"r²SCAN": "0.008 0.006 0.000", "LAK": "0.008 0.006 0.000", "HSE06": "0.008 0.006 0.000"}, "isotropic_coupling_MHz": {"r²SCAN": 164, "LAK": 155, "HSE06": 152}, "principal_values_MHz": {"r²SCAN": [160, 160, 172], "LAK": [150, 151, 163], "HSE06": [148, 148, 160]}}, {"nucleus": "⁶⁹Ga of atom 28", "neighbours": "O at 1.85, 1.86, 1.86 and 1.89 Å; nearest metal Ga at 3.17 Å", "from_the_defect_Å": 4.64, "in_the_perfect_film": "O at 1.85, 1.87, 1.87 and 1.89 Å; nearest metal Ga at 3.17 Å", "moved_from_there_Å": 0.06, "spin_in_s,_p_and_d": {"r²SCAN": "0.007 0.005 0.001", "LAK": "0.007 0.005 0.001", "HSE06": "0.007 0.005 0.001"}, "isotropic_coupling_MHz": {"r²SCAN": 147, "LAK": 134, "HSE06": 132}, "principal_values_MHz": {"r²SCAN": [143, 144, 154], "LAK": [130, 130, 142], "HSE06": [128, 129, 139]}}, {"nucleus": "¹¹⁵In of atom 6", "neighbours": "O at 2.01, 2.05, 2.07 and 2.08 Å; nearest metal Ga at 3.16 Å", "from_the_defect_Å": 3.41, "in_the_perfect_film": "O at 2.00, 2.06, 2.08 and 2.09 Å; nearest metal Ga at 3.07 Å", "moved_from_there_Å": 0.11, "spin_in_s,_p_and_d": {"r²SCAN": "0.004 0.001 0.000", "LAK": "0.004 0.001 0.000", "HSE06": "0.004 0.001 0.000"}, "isotropic_coupling_MHz": {"r²SCAN": 136, "LAK": 112, "HSE06": 115}, "principal_values_MHz": {"r²SCAN": [134, 134, 140], "LAK": [110, 110, 116], "HSE06": [113, 113, 119]}}], "ESR_pattern's_standard_deviation_mT": {"whole": {"r²SCAN": 172.3, "LAK": 179.4, "HSE06": 176.9}, "without_the_nucleus_that_adds_most": {"r²SCAN": 18.9, "LAK": 15.8, "HSE06": 15.9}}, "run_times": ["r²SCAN single point with spin, and hyperfine couplings, in VASP (174 atoms): 3,938 s on 16 vCPUs (Intel Xeon).", "LAK single point with spin, and hyperfine couplings, in VASP (174 atoms): 1,897 s on 16 vCPUs (Intel Xeon).", "HSE06 single point with spin, and hyperfine couplings, in VASP (174 atoms): 5,937 s on 32 vCPUs (AMD EPYC)."]}